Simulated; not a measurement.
{"material": "Fm-3m ZrO₂(111) on Fm-3m CoSi₂(111)", "what": "A dielectric film's permittivity, and the inverse capacitance of its ideal interface, calculated in r²SCAN+rVV10", "check_against_measurements": "The interface capacitance from this method failed its check against measurements, so it is only an ideal, abrupt interface's and shouldn't be taken for a real device's. On six measured capacitors it did worse than guessing, being about 60 m²/F too low for two of amorphous Al₂O₃, for which sapphire stood in, and from 7 too low to 9 too high for the others. The permittivities were far better than guessing, but also missed the bars that were set beforehand: the static one through a few crystals with soft modes, and the electronic one narrowly.", "cell": {"method": "Both lattices are from r²SCAN+rVV10 in VASP, and the electrode is strained to fit the film. This is the pair's smallest fit, whose faces needn't be those that would grow. The learned potential PET-MAD, with D3's dispersion, relaxed 32 placings and chose the endings and how the two lie. r²SCAN+rVV10 in our DFT code then relaxed the stack to 0.01 eV/Å, within any symmetry that it nearly had, and with the electrode's last 3 Å held where that potential left it. The DFT runs have no spin. It wasn't searched for unstable modes, and nothing tests whether the two would react.", "film": {"bulk_lattice_lengths_A": [5.081, 5.081, 5.081], "atoms": 24, "thickness_between_outer_atoms_A": 21.9, "plane_at_the_interface_before_relaxing": "1 O"}, "electrode": {"bulk_lattice_lengths_A": [5.308, 5.308, 5.308], "atoms": 12, "thickness_between_outer_atoms_A": 11.2, "plane_at_the_interface_before_relaxing": "1 Si", "strain_in_the_plane": "−4.3% and −4.3%"}, "shortest_distance_across": "1.78 Å, from the electrode's Si to the film's O"}, "definitions": "The permittivity is along the film's normal. For a film of thickness t, 1/C per area is t/(ε ε₀) plus this one interface's inverse capacitance, and a capacitor's other interface adds its own. t counts from where the film would begin if all its atoms had the density of its middle, and each Å by which that plane is moved into the film adds 11.29/ε m²/F. A negative value only means that the film acts thinner than t. The added oxide thickness is the same quantity in Å of SiO₂. The electrode's imperfect screening is included. A small part of that, the Fermi level's rise within its bands, was worked out from its levels outside the program. Here t counts from 0.96 Å above the electrode's highest atom. Our DFT code's own output counts t from the input's dielectric_boundary, midway between the two sides, and lacks that small part, so it prints another value.", "with_relaxed_ions": {"method": "r²SCAN+rVV10, on 8×8 k-points with 0.15 eV of Gaussian smearing. A charged sheet over the film draws in 3×10¹² electrons per cm², and the values come from a straight line through the potential's change in the film. The ions relax in its field, at 0 K, with the film free along its normal and in shear but clamped in its plane. Constant forces cancel those that the first relaxation left.", "program": "Our DFT code (PAW, 500 eV)", "known_error": "The permittivity was a median of 4% from measurements at room temperature, on 39 crystals, but four of the five measured above 30 came out 18 to 110% too high. The inverse capacitance failed its check, and in trials on about 40 stacks a thicker film, a tighter relaxation or an electrode's finer k-mesh moved it by up to 0.8 m²/F, but for one that then fell into another structure.", "warnings": ["Some of these results are doubtful; see the notes after them."], "errors_from_the_lines_bend_and_any_leak_alone": {"permittivity": 0.2, "inverse_capacitance_m2_per_F": 0.01}, "static_permittivity": 37.4, "inverse_interface_capacitance_m2_per_F": -0.5, "added_oxide_thickness_A": -0.2, "notes_on_the_results": {"warnings": ["So high a permittivity rests on a soft mode, and is very sensitive to the lattice and the temperature."]}}, "with_frozen_ions": {"method": "r²SCAN+rVV10, on 8×8 k-points with 0.15 eV of Gaussian smearing. A charged sheet over the film draws in 3×10¹² electrons per cm², and the values come from a straight line through the potential's change in the film. The ions are frozen.", "program": "Our DFT code (PAW, 500 eV)", "known_error": "The permittivity was 5% too high on average, against 36 measured crystals. This inverse capacitance wasn't compared with measurements. A k-mesh twice as fine moved it by up to 0.3 m²/F on ten electrodes. VASP repeated it within 0.5 on five of the six stacks that had a value in both codes.", "errors_from_the_lines_bend_and_any_leak_alone": {"permittivity": 0.009, "inverse_capacitance_m2_per_F": 0.04}, "electronic_permittivity": 5.34, "inverse_interface_capacitance_m2_per_F": -1.1, "added_oxide_thickness_A": -0.4}, "bulk_crystal": {"method": "The dielectric response of the film's bulk crystal in r²SCAN+rVV10, along the film's normal, at 0 K and in a fixed cell", "program": "our DFT code", "known_error": "Against measurements, the electronic value was 5% too high on average (41 crystals). The static one was a median of 5% off (43), but up to 60% too high where a mode is soft, and over three times too high in rutile.", "pressure_at_this_lattice_GPa": -0.4, "static_permittivity": 37.8, "electronic_permittivity": 5.33}, "structure": {"about": "As relaxed above. The first 24 atoms are the film's.", "cell_in_the_plane_A": [[3.593, 0.0], [-1.796, 3.111]], "symbols": "O Zr O O Zr O O Zr O O Zr O O Zr O O Zr O O Zr O O Zr O Si Co Si Si Co Si Si Co Si Si Co Si", "positions_A": "1.80 1.03 40.90; 0.00 2.07 40.11; -1.79 3.11 39.38; 0.00 2.07 37.97; 1.80 3.11 37.23; 1.80 1.03 36.50; 0.00 0.00 35.02; 1.80 1.03 34.29; 0.00 2.07 33.56; 1.80 1.03 32.09; 0.00 2.07 31.36; 0.00 0.00 30.63; 0.00 2.07 29.16; 0.00 0.00 28.43; 1.80 1.03 27.70; 0.00 0.00 26.23; 1.80 1.03 25.50; 0.00 2.07 24.77; 1.80 1.03 23.30; 0.00 2.07 22.57; 0.00 0.00 21.84; 0.00 2.07 20.37; 3.59 0.00 19.64; 1.80 1.03 18.99; 0.00 2.07 6.00; 1.80 3.11 6.70; 1.80 1.03 7.59; -1.79 3.11 9.02; 1.80 1.03 9.93; 0.00 2.07 10.85; 1.80 1.03 12.26; 0.00 2.07 13.18; -1.79 3.11 14.10; 0.00 2.07 15.51; 1.80 3.11 16.44; 1.80 1.03 17.22"}, "run_times": ["structure search with the learned potential PET-MAD and D3 (36 atoms): 79 s on 16 vCPUs (AMD EPYC).", "r²SCAN+rVV10 relaxation of the stack in our DFT code (36 atoms): 34 s on 16 vCPUs (AMD EPYC).", "r²SCAN+rVV10 gating of the stack with frozen ions in our DFT code (36 atoms): 57 s on 16 vCPUs (AMD EPYC).", "r²SCAN+rVV10 gating of the stack with relaxed ions in our DFT code (36 atoms): 172 s on 16 vCPUs (AMD EPYC).", "r²SCAN+rVV10 dielectric response of the bulk crystal in our DFT code (3 atoms): 14 s on 16 vCPUs (AMD EPYC)."]}